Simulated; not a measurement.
{"formula": "LaYScTe3", "space_group": "P2_1/m", "property": "Bader charges", "method": {"name": "r²SCAN+rVV10, with Bader's analysis of the density", "program": "our DFT code", "known_error": "In our tests on over 100 crystals, our DFT code's and VASP's mean charges of an element differed by 0.01 e in the median, and by about 0.3 e at most, in perchlorates, where our DFT code's match a calculation with all the electrons."}, "notes": ["Sites are numbered by element in the order of the structure's list, and are given only where an element's atoms differ by 0.05 e or more.", "A Bader charge is not an oxidation state: in a salt it's usually smaller, and in an alloy it also counts how the atoms share the space.", "Our own script averages the atoms' charges, and gives any maximum of the density on a bond between two like atoms of a non-metal or metalloid to those atoms.", "Electrons between the atoms, as in an electride, count as an atom's unless the density has a maximum there.", "The values leave out spin–orbit coupling.", "The remaining notes are on the crystal's structure and ground state.", "r²SCAN+rVV10 can give a metal moments that are too large, or that the real one lacks, and can choose the wrong order."], "values": {"mean_charges_e": {"La": 1.55, "Y": 1.64, "Sc": 1.01, "Te": -1.4}, "charges_of_unlike_sites_e": {"Te1": -1.41, "Te2": -1.32, "Te3": -1.46}, "mean_basin_volumes_Å3": {"La": 24.5, "Y": 17.4, "Sc": 16.2, "Te": 41.7}}, "structure": {"cell": {"a": 8.792, "b": 4.355, "c": 9.965, "beta": 106.26}, "sites": [["La", "2e", 0.1893, 0.25, 0.2377], ["Y", "2e", 0.6774, 0.25, 0.1656], ["Sc", "2e", 0.0912, 0.25, 0.5919], ["Te", "2e", 0.0927, 0.25, 0.8822], ["Te", "2e", 0.57, 0.25, 0.8389], ["Te", "2e", 0.7351, 0.25, 0.4982]], "relaxed_in": "r²SCAN+rVV10", "starting_structure": "a calculated one from the Alexandria database"}, "ground_state": {"method": "r²SCAN+rVV10", "program": "our DFT code", "energy_above_hull_meV_per_atom": 97, "magnetic_order": "ferromagnetic"}, "run_times": {"this_property": ["Our DFT code, r²SCAN+rVV10 single point with Bader charges (12 atoms, 280 k-points, spin-polarised): 3.3 min on 16 vCPUs (Intel Xeon)."]}}